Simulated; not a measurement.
{"formula": "RbMgPdF6", "space_group": "Imma", "property": "magnetic ground state among collinear orders", "method": {"name": "r²SCAN", "program": "dft", "known_error": "On insulators without a U in our tests, it told rightly whether a magnet has a net moment or is an antiferromagnet in 124 of 135, missed measured ordered moments by 0.4 μB on average, and gave an order to 9 of 22 that really have none. Its competing phases and elements may have used any of our builds. Put on one zero, their energies agreed within 0.13 meV per atom in nine of ten, but about one magnetic run in fifty ended in another state."}, "notes": ["The moments are spins alone, and a site's is that within a sphere whose radius is about 0.4 of its atom's shortest bond."], "caution": "Some of these results are doubtful; see the notes after them.", "structure": {"cell": {"a": 7.153, "b": 7.76, "c": 10.168}, "sites": [["Rb", "4e", 0, 0.25, 0.6032], ["Mg", "4c", 0.25, 0.25, 0.25], ["Pd", "4a", 0, 0, 0], ["F", "4e", 0, 0.25, 0.3144], ["F", "4e", 0, 0.25, 0.9071], ["F", "16j", 0.2026, 0.0616, 0.1202]], "relaxed_in": "r²SCAN", "starting_structure": "a calculated one from the Alexandria database"}, "values": {"magnetic_order": "antiferromagnetic", "kind_of_order_is_decided_in_this_method": true, "net_moment_μB_per_formula_unit": 0.0, "site_moments_μB": {"Pd": [0.55, -0.55]}, "list_of_orders": [{"order": "spins opposed in all of the Pd–Pd pairs at 3.82 Å, none at 6.24 Å and none at 7.17 Å", "energy_meV_per_magnetic_atom": -42}, {"order": "spins opposed in all of the Pd–Pd pairs at 3.82 Å, half at 6.24 Å and all at 7.17 Å", "energy_meV_per_magnetic_atom": -42}, {"order": "the ground state's order (spins opposed in all of the Pd–Pd pairs at 3.82 Å, all at 6.24 Å and none at 7.17 Å)", "energy_meV_per_magnetic_atom": -42}, {"order": "spins opposed in half of the Pd–Pd pairs at 3.82 Å, half at 6.24 Å and all at 7.17 Å", "energy_meV_per_magnetic_atom": -22}, {"order": "parallel spins", "energy_meV_per_magnetic_atom": 0}]}, "ground_state": {"method": "r²SCAN", "program": "dft", "energy_above_hull_meV_per_atom": 43}, "notes_on_the_results": {"notes": ["By their coarse meshes of k-points, the list's energies can be several meV off.", "Spins are opposed in all of the Pd–Pd pairs at 3.88 Å. The spins form alternating (011) layers, 3.1 Å apart.", "This is the lowest state found from ten collinear starts. The list's distances and energies, per Pd, are from rougher runs with fewer k-points, on the structure relaxed from parallel spins. With the two compared states relaxed and with the full k-points, this state lies 57 meV per Pd below parallel spins. The order that is lowest in the list has no final run to set against this one, so the pattern of the opposed spins is in doubt. The list leaves out further states, from −22 up.", "Without a U, the gap in r²SCAN of a compound with moments on an open d shell can be several times too narrow."]}}